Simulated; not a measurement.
{"material": "amorphous Zr₃₉Cu₃₃Ti₂₈", "nominal_atomic_percent": {"Cu": 33.0, "Ti": 28.0, "Zr": 39.0}, "how_its_cells_were_made": "The learned potential PET-MAD-S 1.6 cooled 6 melts of about 100 atoms (starting temperature 1600 to 2000 K) at 13 to 16 K/ps, with its pressure corrected to DFT's, to 45% of their starting temperature, and then to 300 K in a few ps. VASP, in r²SCAN at one k-point, without spin, then relaxed each glass's atoms and volume at 0 K. So fast a quench leaves more disorder than a real glass has, and the composition may really crystallise or unmix.", "cell": "Number 5 of 6. One cell's values scatter about the glass's.", "atoms_in_the_cell": {"Cu": 32, "Ti": 27, "Zr": 38}, "structure": {"method": "A learned potential's quench, relaxed in r²SCAN by VASP.", "cubic_cell_side_angstrom": 11.959, "positions_angstrom": {"Cu": [[10.96, 2.25, 10.37], [4.44, 7.18, 3.51], [10.9, 11.67, 10.86], [8.66, 10.53, 3.8], [11.26, 3.64, 3.65], [4.4, 6.25, 7.81], [2.89, 1.7, 5.26], [5.78, 1.31, 5.66], [10.49, 7.56, 9.77], [10.23, 5.9, 2.95], [11.33, 10.75, 1.44], [8.65, 0.87, 10.17], [3.79, 11.08, 5.53], [10.82, 5.18, 5.4], [2.17, 4.7, 0.99], [1.68, 8.89, 6.87], [4.73, 5.61, 1.16], [1.07, 10.73, 11.45], [3.85, 3.24, 9.33], [11.94, 7.35, 4.87], [7.06, 3.17, 6.86], [8.49, 9.82, 6.21], [9.56, 7.88, 7.57], [6.58, 6.07, 11.49], [8.52, 4.99, 4.62], [2.05, 2.43, 7.59], [5.53, 3.7, 11.15], [0.21, 1.8, 5.27], [9.73, 1.69, 0.44], [4.33, 1.14, 10.51], [8.93, 2.88, 8.56], [2.5, 7.55, 8.72]], "Ti": [[7.9, 8.52, 11.57], [1.62, 9.61, 1.74], [6.35, 11.01, 4.86], [2.73, 7.06, 1.62], [4.47, 8.56, 6.21], [1.46, 3.56, 10.53], [2.02, 5.04, 8.39], [3.55, 2.68, 0.48], [7.11, 7.45, 7.07], [11.35, 9.77, 3.85], [8.15, 6.83, 9.59], [6.48, 2.01, 9.5], [11.92, 7.51, 1.89], [6.5, 8.44, 4.18], [7.76, 0.94, 3.28], [1.31, 4.21, 5.62], [8.97, 5.17, 7.28], [1.05, 5.6, 3.34], [4.17, 9.93, 2.96], [6.09, 3.64, 1.66], [6.42, 10.74, 2.08], [10.24, 11.75, 5.44], [0.79, 6.41, 11.07], [11.17, 9.62, 6.62], [9.68, 6.34, 0.32], [10.81, 8.94, 11.7], [6.56, 3.17, 4.26]], "Zr": [[4.35, 0.82, 7.75], [2.56, 8.63, 11.17], [8.87, 3.53, 2.34], [11.56, 3.34, 7.67], [5.21, 8.4, 0.67], [5.45, 8.13, 9.46], [10.76, 4.9, 9.86], [8.74, 11.18, 0.37], [4.27, 3.62, 6.56], [6.61, 1.32, 0.55], [2.77, 6.37, 5.72], [7.14, 6.24, 2.38], [1.65, 11.7, 3.44], [9.26, 7.59, 4.87], [0.23, 9.66, 9.14], [4.63, 1.12, 3.15], [10.7, 0.96, 2.91], [1.64, 2.64, 2.94], [2.15, 8.73, 4.28], [8.32, 3.78, 11.21], [7.86, 0.58, 7.26], [3.73, 5.76, 10.73], [6.1, 5.69, 5.39], [3.32, 10.3, 8.7], [3.63, 11.51, 0.57], [9.45, 2.54, 5.41], [1.72, 0.74, 9.67], [10.77, 0.44, 8.28], [1.32, 11.76, 6.66], [8.9, 10.0, 9.16], [6.15, 10.99, 10.48], [11.5, 4.17, 0.81], [0.64, 1.19, 0.49], [11.91, 6.65, 7.47], [6.37, 4.89, 8.78], [6.16, 10.21, 7.55], [9.09, 8.66, 2.08], [3.92, 4.42, 3.48]]}}, "density": {"method": "The volume that VASP's r²SCAN gave after the learned potential's quench.", "known_error": "Against 31 measured amorphous metals it was 3% high on average, and its root-mean-square error in a change was 9%.", "g_per_cm3": 6.59}, "resistivity": {"method": "Calculated by the Kubo–Greenwood formula, in r²SCAN without spin, by our plane-wave PAW DFT code, at 500 eV on a shifted 3×3×3 mesh. The formula's delta function is broadened to a half-width of 0.1 eV at 1/e of its height. The conductivity is averaged over the axes. The structure is VASP's relaxed one, with no thermal motion, so the temperature enters only by the Fermi function. Spin–orbit coupling, localisation beyond the cell, and a real sample's impurities, voids and surfaces are left out.", "known_error": "It narrowly missed our bar on 93 measured amorphous metals with under 40% of Mn, Fe and Co. It was about 10% low on average, and the root-mean-square error of the logarithm was 26% (32% among films), against 53% for one constant. By a split made afterwards, the 71 that are based on transition metals give 21% against 28%, with 83% of clearly different pairs in the right order, where our bar is 85%. All ten that measure over 300 µΩ cm came out at 0.4 to 0.7 of that. Only one of the 93 held nitrogen, and none was a boride or phosphide of an early transition metal.", "at_300_k_microohm_cm": 166.0, "at_other_broadenings_microohm_cm": {"0.05 eV": 163.0, "0.2 eV": 160.0, "0.4 eV": 152.0}, "notes_on_the_results": {"cautions": ["Among the checked alloys that were calculated at 100 to 200 µΩ cm, one constant did as well as this method (22%), so a small difference from another such alloy may not be real."]}}, "density_of_states": {"method": "Our sums over the same levels, in r²SCAN without spin, by our plane-wave PAW DFT code, each broadened by exp(−x²/s²) with s = 0.15 eV, and counting both spins.", "known_error": "It wasn't checked against measurements. A measured Sommerfeld coefficient is larger than the bare one, by the electrons' coupling to vibrations and spins.", "at_the_fermi_level_per_ev_and_atom": 0.98}, "run_times": ["r²SCAN ground state and Kubo–Greenwood sums in our DFT code (97 atoms): 321 s on 16 vCPUs (AMD EPYC)."]}